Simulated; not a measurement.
{"material": "amorphous Ge₄₄Se₅₆", "nominal_atomic_percent": {"Ge": 44.0, "Se": 56.0}, "how_its_cells_were_made": "A learned potential (a NEP) cooled 6 melts of about 100 atoms (starting temperature 1200 K) at 0.7 K/ps, under 0.3 GPa, and another, PET-MAD, annealed them. VASP, in r²SCAN+rVV10 without spin, then relaxed each glass's atoms and volume at 0 K. The melts were cooled under a load, which was chosen to bring six trial glasses near their measured densities. So fast a quench leaves more disorder than a real glass has, and the composition may really crystallise or unmix.", "cells": 6, "density": {"method": "The volume that VASP's r²SCAN+rVV10 gave after the learned potential's quench.", "known_error": "It was about 4% under the measured density in 32 chalcogenide glasses and films.", "g_per_cm3": 4.62}, "thermal_conductivity": {"method": "Calculated by the harmonic theory of Allen and Feldman, in r²SCAN+rVV10 without spin, by our plane-wave PAW DFT code. That relaxed each cell's atoms again at its volume, to 0.003 eV/Å, and found its force constants by perturbation theory, at 300 eV and Γ. They were interpolated to 4×4×4 wavevectors, with the long-ranged forces of the Born charges. A mode's diffusivity sums its couplings to the others by the heat flux, and we gave that sum's delta function a Gaussian's standard deviation of 0.41 to 0.42 meV, which is four spacings of the lower half of the modes. The modes have Bose–Einstein statistics, and the structure is frozen at every temperature. Anharmonicity, the long free paths of sound waves, any electrons' heat and a film's interfaces are left out.", "known_error": "It usually reads low, and it failed its check on changes. For about 35 chalcogenide glasses and films at room temperature, it gave a median of about 0.75 of the measured value, and 0.6 to 1.15 for eight in ten. Most bulk selenides read about 0.7, as did Ge₂Sb₂Te₅, the best-measured film, while one laboratory's films and two Te-rich glasses mostly read high. It followed the changes among bulk Ge–Ga–Se glasses, but among like tellurides it did worse than assuming none. Other temperatures are unchecked, and many such glasses soften or crystallise below 600 K.", "numerical_tests": "In tests on about ten chalcogenide cells, another k-point moved the value at 300 K by up to 4%, and the recommended 500 eV by about 1% at most. Leaving out the Born charges' forces lowered it by 2 to 6%. VASP's force constants, with our own sum, gave 7% more in one cell. Twice the atoms moved GeSe₂'s by −1 ± 3%.", "at_300_k_w_per_m_k": 0.184, "its_standard_error_over_the_cells": 0.003, "by_cell_at_300_k_w_per_m_k": {"1": 0.197, "2": 0.186, "3": 0.174, "4": 0.179, "5": 0.188, "6": 0.181}, "thermal_diffusivity_at_300_k_mm2_per_s": 0.128, "by_temperature_w_per_m_k": {"100 K": 0.163, "150 K": 0.175, "200 K": 0.18, "250 K": 0.183, "300 K": 0.184, "400 K": 0.186, "500 K": 0.187, "600 K": 0.187}}, "minimum_thermal_conductivity": {"method": "Cahill and Pohl's formula, for comparison, with the speeds of sound from Voigt's averages of VASP's r²SCAN+rVV10 elastic constants. For those a learned potential proposed how the ions follow a strain.", "known_error": "It reads high. For about 35 chalcogenides, the value at 300 K was a median 1.3 times the measured one, and 1.1 to 2.1 for eight in ten. Such cells' Young's moduli average about 14% under the measured ones, so the speeds are probably a little low.", "longitudinal_and_transverse_speeds_km_per_s": [2.59, 1.4], "at_300_k_w_per_m_k": 0.32, "at_high_temperature_w_per_m_k": 0.33}, "thermodynamics": {"method": "Our harmonic sums over the same r²SCAN+rVV10 modes of our DFT code, at constant volume.", "known_error": "They weren't checked against measurements. They leave out anharmonicity, expansion, the glass transition and the configurational entropy.", "heat_capacity_j_per_g_k": {"100 K": 0.228, "150 K": 0.272, "200 K": 0.293, "250 K": 0.305, "300 K": 0.311, "400 K": 0.318, "500 K": 0.321, "600 K": 0.323}, "vibrational_entropy_at_300_k_j_per_k_and_mole_of_atoms": 40.2, "zero_point_energy_mev_per_atom": 26.7}, "vibrations": {"method": "Our sums over the same harmonic r²SCAN+rVV10 modes and Allen–Feldman diffusivities of our DFT code, with the cells pooled. A participation ratio is 1 where all atoms share a mode's energy equally.", "known_error": "They weren't checked against measurements. In four cells of various glasses, VASP's wavenumbers agreed within about 5 cm⁻¹ (root mean square). So small a cell describes the lowest band poorly, and overstates a localised mode's participation ratio.", "columns": ["per cent of the modes", "their mean diffusivity in mm²/s", "per cent of the conductivity at 300 K", "their mean participation ratio at Γ", "per cent of the infrared intensity at Γ, by the Born charges of every cell"], "by_wavenumber_per_cm": {"0 to 20": [1.5, 0.607, 7.5, 0.33, 0.2], "20 to 40": [6.6, 0.347, 18.9, 0.49, 1.0], "40 to 60": [9.8, 0.25, 20.1, 0.47, 2.2], "60 to 80": [11.2, 0.19, 17.3, 0.48, 3.2], "80 to 100": [10.7, 0.148, 12.8, 0.48, 4.7], "100 to 120": [8.6, 0.108, 7.4, 0.42, 4.8], "120 to 140": [5.3, 0.07, 2.9, 0.29, 5.4], "140 to 160": [4.9, 0.046, 1.8, 0.21, 8.5], "160 to 180": [5.5, 0.049, 2.1, 0.18, 12.1], "180 to 200": [7.4, 0.05, 2.8, 0.23, 11.9], "200 to 220": [6.8, 0.043, 2.2, 0.21, 10.9], "220 to 240": [4.9, 0.032, 1.2, 0.15, 8.5], "240 to 260": [4.6, 0.033, 1.1, 0.14, 9.2], "260 to 280": [4.7, 0.027, 0.9, 0.11, 7.3], "280 to 300": [4.7, 0.022, 0.7, 0.1, 5.9], "300 to 320": [2.7, 0.016, 0.3, 0.08, 3.8], "320 to 340": [0.1, 0.004, 0.0, 0.03, 0.3]}}, "dielectric_response": {"method": "Perturbation theory in r²SCAN+rVV10 by our DFT code, on one shifted k-point, with the ions' part from the harmonic modes at Γ. One soft mode can dominate that part in a cell, so these are medians over every cell.", "known_error": "These weren't checked against measurements, and defect levels in a quenched cell's gap can inflate them. In 99 chalcogenide cells the electronic constant was a median 6% above that of a method in VASP, and the static one 9%. In cells 2, 4 and 5, the program warned that the k-points may be too few for this response.", "electronic_dielectric_constant": 9.37, "static_dielectric_constant": 17.6, "mean_born_charges_e": {"Ge": 2.27, "Se": -1.79}}, "run_times": ["r²SCAN+rVV10 relaxation, perturbation theory with a field and Allen–Feldman sums in our DFT code, 6 runs (100 atoms): 935 to 1,059 s each on 16 vCPUs (AMD EPYC)."]}